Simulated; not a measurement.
{"formula": "Nd2MgIrO6", "space_group": "P2_1/c", "property": "lattice thermal conductivity", "of": {"temperature_K": 300}, "method": {"name": "the phonons' Boltzmann equation with three-phonon, four-phonon and isotope scattering but none by spins, and wave-like tunnelling between branches, on forces from r²SCAN", "program": "Our DFT code, phono3py 4.13 and FourPhonon 1.3, with our own scripts for the force constants", "known_error": "Our test against measurement left out runs that failed such a check."}, "notes": ["The crystal is taken as perfectly ordered, and any mixing of its elements on one kind of site, as in a solid solution, would usually lower the conductivity, and greatly if their masses differ widely.", "The forces are those of the antiferromagnetic state that was calculated, at 0 K. Heat that the spins carry is left out, and so is their scattering of phonons. That scattering would lower the lattice's part, above all where the spins are disordered. In our test at 300 K, MnF₂, MnO and MnTe, and NiO and Fe₂O₃ with a U, came out at 0.7 to 1.4 times their measured conductivities, but Cr₂O₃ at 3.4 times.", "The 4f levels of Nd, which scatter phonons and hold heat in a real crystal, are left out.", "Wavevectors q are in the reciprocal axes of the conventional cell.", "Our tests of these vibrations against measurement had no crystal with a partly filled 4f shell in the core.", "The values leave out spin–orbit coupling.", "The remaining notes are on the crystal's structure and ground state.", "Nd is calculated as trivalent, with its 4f electrons held in the core, so their moment and levels are left out. Its PAW file is pslibrary's, regenerated with an added f projector that was set by agreement with VASP.", "The ground state's values with spin–orbit coupling are our DFT code's without it, plus the changes that VASP finds in r²SCAN, since our DFT code can't add it with our PAW files that hold 4f electrons in the core.", "The magnetic orders were compared without spin–orbit coupling, which is strong on Ir, and can change which is lowest.", "r²SCAN can choose the wrong magnetic order, or give one to a crystal that really has none."], "caution": "Some of these results are doubtful; see the notes after them.", "values": {"conductivity_W_per_m_K": null}, "structure": {"cell": {"a": 5.465, "b": 5.721, "c": 9.516, "beta": 125.29}, "sites": [["Nd", "4e", 0.2665, 0.0611, 0.7483], ["Mg", "2a", 0, 0, 0], ["Ir", "2d", 0.5, 0, 0.5], ["O", "4e", 0.1592, 0.0251, 0.2527], ["O", "4e", 0.2504, 0.7052, 0.0511], ["O", "4e", 0.3548, 0.2088, 0.0485]], "relaxed_in": "r²SCAN", "starting_structure": "a calculated one from the Materials Project"}, "ground_state": {"method": "r²SCAN", "program": "our DFT code", "energy_above_hull_meV_per_atom": 0, "magnetic_order_without_4f_moments": "antiferromagnetic", "kind_of_order_is_decided_in_this_method": false}, "notes_on_the_results": {"notes": ["The conductivity isn't settled, since the fitted force constants miss the cubic forces by 35.2%, where the limit is 25%. That is a failure of the fit, which in a magnet or a metal can come of the electrons changing their state as the atoms move.", "The solution itself came to 5.22 W/(m K), as a mean over directions. That and the figures below may be far off, and count as no values. The force constants were fitted to the forces in 34 randomly displaced supercells, with Born charges found by perturbation theory in our DFT code with PBEsol+U, on the crystal as relaxed in that, with a U of 2.5 eV on Ir.", "By direction, the solution came to 5.43 W/(m K) along a, 4.41 along b and 5.85 along c.", "The heat capacity is 2.71 MJ/(m³ K). In displacements as large as classical thermal motion's, the cubic forces are 17% of the harmonic ones. The strongest bonds set that figure, which says little of a loosely held atom. Over all the modes, most of which carry little heat, the phonons' widths are on average 2.1% of their frequencies. Four-phonon collisions make 5% of the scattering of those that carry the heat.", "Half of the heat is carried by phonons below 51 cm⁻¹, and nine tenths below 118, in a spectrum that reaches 684. Half is carried by free paths of over 56 nm, in modes that hold 0.49% of the heat capacity. Half is carried by phonons that are faster than 2.8 km/s, and half by those that live longer than 17 ps. These medians follow whichever modes still carry the heat, so more scattering can raise them.", "By frequency, 23% of the heat is carried below 40 cm⁻¹, and from there, in steps of 20 cm⁻¹, the shares are 33, 22, 9, 3, 2, 2 and 1%, with 4% above 180. By branch, counted from the lowest at each wavevector, the first 6 carry 24, 24, 29, 5, 4 and 2%, and the other 54 together 12%.", "These are the 8 modes with the largest shares of the heat on this mesh of 315 wavevectors, each with its number of equivalent wavevectors, its frequency, speed and lifetime, and their joint share: branch 3 at q = (1/9, 0, −2/9), ×2, 45 cm⁻¹, 5.3 km/s, 47 ps, 5.0%; branch 3 at q = (1/9, 0, −1/45), ×2, 41 cm⁻¹, 5.2 km/s, 46 ps, 4.7%; branch 3 at q = (0, 1/7, 0), ×2, 42 cm⁻¹, 4.7 km/s, 33 ps, 3.2%; branch 3 at q = (0, 0, 1/5), ×2, 50 cm⁻¹, 5.5 km/s, 26 ps, 3.2%; branch 3 at q = (0, 1/7, 1/5), ×4, 66 cm⁻¹, 5.0 km/s, 18 ps, 3.2%; branch 3 at q = (1/9, 1/7, −1/45), ×4, 61 cm⁻¹, 4.8 km/s, 17 ps, 2.7%; branch 3 at q = (1/9, 1/7, −2/9), ×4, 65 cm⁻¹, 5.0 km/s, 14 ps, 2.5%; branch 1 at q = (1/9, 0, −2/9), ×2, 22 cm⁻¹, 3.2 km/s, 58 ps, 2.3%. The modes nearest Γ also stand for the longer waves that the mesh misses, so their shares, and those of the lowest frequencies, depend on the mesh.", "It would be 5% higher without four-phonon scattering, 1% higher with one isotope of each element, and the same by relaxation times, which treat every collision as resisting the flow. Tunnelling between modes gives 6% of it, or 0.33 W/(m K), which is left out of the shares of the heat above. Our own correction for the longest sound waves, which phono3py's mesh samples poorly, gives 18% of the conductivity. In grains of 100 nm, whose walls scatter every phonon, it is 3.30 W/(m K), or 63% as much. That includes 0.33 W/(m K) of tunnelling, which was calculated again with the walls' scattering added to the modes' widths. Of the heat in those grains, tunnelling aside, half is carried below 65 cm⁻¹ and nine tenths below 155, and the lowest three branches carry 66%. With tunnelling, the conductivity within such a grain is 3.34 W/(m K) along a, 3.00 along b and 3.57 along c. Tunnelling isn't calculated again for the mean values without four-phonon scattering and with one isotope of each element, but is held at 0.33 W/(m K).", "By the fitted force constants, the lowest optical mode at Γ is 80 cm⁻¹, with 70% of its kinetic energy on Nd and 20% on Ir; and the lowest mode of the waves that double the cell, at q = (0, 0, 1/2), is 56 cm⁻¹, moving the atoms mostly along a, with 53% of its kinetic energy on Nd, 29% on Ir and 15% on O. A mode can be low because its atoms are heavy, so these shares needn't show which atom is held most loosely.", "A separate calculation of its harmonic spectrum, by frozen waves, found no imaginary mode at its own wavevectors.", "The remaining notes are on the crystal's structure and ground state.", "The magnetic order is undecided, since the lowest states are too close to rank with confidence.", "The gap depends on the order: in r²SCAN and on the same k-points, another state, with a net moment of 1.0 μB per formula unit, has a gap that is 0.16 eV narrower.", "The ground state's band edges weren't searched for again with spin–orbit coupling, so its gap with that may be too wide.", "Without a U, the gap in r²SCAN of a compound with moments on an open d shell can be several times too narrow.", "Spin–orbit coupling takes the ground state's largest spin moment from 0.45 to 0.27 μB, as VASP has it in r²SCAN."]}, "run_times": {"this_property": ["Drawing of randomly displaced supercells: 2 s on 4 vCPUs (AMD EPYC).", "Our DFT code, r²SCAN single point, 40 runs (spin-polarised): from 3.3 min (120 atoms, 18 k-points) to 24 min (200 atoms, 24 k-points) on 16 vCPUs (AMD EPYC), summing to 7.2 h.", "Our DFT code, PBEsol+U single point, 4 runs (40 atoms, spin-polarised): from 19 s (24 k-points) to 47 s (96 k-points) on 16 vCPUs (AMD EPYC), summing to 2.2 min.", "Our DFT code, PBEsol+U search for the lowest filling of the orbitals (40 atoms, 9 k-points, spin-polarised, light settings): 3.5 min on 4 vCPUs (AMD EPYC).", "Our DFT code, PBEsol+U relaxation (40 atoms, 45 k-points, spin-polarised, 7 steps): 2.0 min on 16 vCPUs (AMD EPYC).", "Our DFT code, PBEsol+U single point with band energies, 3 runs (40 atoms, 96 k-points, spin-polarised): from 46 s (bands at 8 k-points) to 2.1 min (bands at 115 k-points) on 16 vCPUs (AMD EPYC), summing to 3.6 min.", "Our DFT code, PBEsol+U DFPT permittivity and Born charges with their ground state (40 atoms, 96 k-points, 384-point k-mesh for the field's response in a reduced basis, spin-polarised): 19 min on 32 vCPUs (Intel Xeon).", "phono3py and FourPhonon, phonon Boltzmann transport with three-phonon scattering and randomly sampled four-phonon processes, after a fit of force constants to given forces (20 atoms, 315 three-phonon q-points): 7.3 min on 16 vCPUs (AMD EPYC).", "Together these used 130 vCPU-hours."]}}